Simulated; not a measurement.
{"formula": "Ti3TaN", "space_group": "Pm-3m", "property": "optical response and colour of a metal", "method": {"name": "r²SCAN", "program": "dft", "known_error": "In our tests on 21 metals, its reflectance near 633 nm missed the measured one by 4 percentage points in the median, but by 19 to 28 in copper, TiN and AuAl₂, and in an earlier test by 38 in VN."}, "notes": ["The spectrum is that of independent particles, without local fields or spin–orbit coupling. The free electrons' damping isn't calculated, but taken as 0.1 eV. The transitions between bands are smeared by 0.1 eV, and their lifetimes, which would smooth peaks and dips, are left out.", "A reflectance is a flat surface's at normal incidence, and the colour is that of its mirror reflection in daylight. They and ε are means over polarisations. The film is free-standing and has that mean ε, and the sunlight is AM1.5G. The sphere is far smaller than the wavelength, and a value for a range is a mean over photon energy.", "The lowest plasmon is taken as the first energy at which ε₁ rises through zero with an ε₂ under 2, or under 5 if that zero is sharp. The strongest peak of energy loss can lie far higher. Over 8 eV ε₁ often grazes zero, so the plasmon can be many eV wide, and another zero could have counted. Its energy hasn't been tested against measurement."], "values": {"unscreened_plasma_energy_of_free_electrons_eV": 4.38, "lowest_plasmon_eV": 11.95, "interband_onset_eV": null, "reflectance_percent": {"450 nm": 52, "550 nm": 54, "633 nm": 56, "650 nm": 57}, "permittivity_at_633_nm": {"ε1": -0.45, "ε2": 23}, "interband_ε2": {"0.5 eV": 23, "0.75 eV": 37, "1 eV": 34, "1.25 eV": 36, "1.5 eV": 34, "2 eV": 22, "3 eV": 18, "5 eV": 8.0}, "plasmonic_quality_−ε1/ε2_at_633_nm": 0.02, "colour_CIELAB": {"L*": 79, "a*": 0, "b*": 2, "C*": 2}, "sunlight_absorbed_by_an_opaque_piece_percent": 42, "daylight_through_a_10_nm_film_percent": 20, "absorption_of_a_small_sphere_in_water_um2_per_um3": {"400 to 700 nm": 13, "700 to 1350 nm": 4.1}, "mean_interband_ε2_from_800_to_2500_nm": 34}, "structure": {"cell": {"a": 4.164}, "sites": [["Ti", "3c", 0, 0.5, 0.5], ["Ta", "1a", 0, 0, 0], ["N", "1b", 0.5, 0.5, 0.5]], "relaxed_in": "r²SCAN", "starting_structure": "a calculated one from the Open Quantum Materials Database"}, "ground_state": {"method": "r²SCAN", "program": "dft", "energy_above_hull_meV_per_atom": 77, "magnetic_order": "none"}, "notes_on_the_results": {"notes": ["The mean ε₁ first rises through zero at 0.62 eV, but with an ε₂ of 36 that is too damped to count as a plasmon. The lowest zero that is sharp, or has little loss, is the plasmon at 11.95 eV.", "Up to 8 eV, the mean ε₂ of the transitions between bands has local peaks of 38 at 0.8 eV, 6.6 at 6.1 eV and 6.5 at 7.3 eV. It is already over 1 at 0.3 eV, the lowest energy that is looked at, so no onset is given. A clear window, in which it stays under 1 just above the plasmon, is looked for only where the plasmon lies under 5 eV.", "The absorption of a small sphere of it in water has no strong, clear peak between 0.5 and 5 eV, but rises to 66 μm² per μm³ by 5 eV. The sphere's plasmon needs ε₁ near −3.5 and a small ε₂."]}, "run_times": {"this_property": ["r²SCAN single point with independent-particle optics (5 atoms, 864 k-points, 43 empty bands): 1.7 min on 4 vCPUs (AMD EPYC)."]}}